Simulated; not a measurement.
{"formula": "SrLaCuSe2S", "space_group": "Cmcm", "property": "dielectric response", "method": {"name": "r²SCAN perturbation theory for the field, and r²SCAN+rVV10 finite displacements for the vibrations, at 0 K", "program": "dft", "known_error": "In our tests against measurements, in r²SCAN, electronic permittivities over 5, in transition metals' compounds, were typically 16% too high (12 crystals), and static ones under 20 in those compounds were 13% off (10, mostly measured at room temperature)."}, "notes": ["In our tests on crystals that have gaps under 1.5 eV and no Pb or Bi, the electronic permittivity was up to 40% off.", "Our six compounds of Cu had electronic permittivities 15 to 38% too high.", "The indices and the reflectance, at normal incidence, hold well below the gap and above the vibrations, and the polarisability is by Clausius and Mossotti's relation. A single permittivity is a mean over directions, and the single index and the reflectance follow from the mean electronic permittivity. The principal indices are listed lowest first, and the birefringence is their spread.", "Tensors have x along a and y in the plane of a and b, and a Born tensor is that of the atom at its site's listed position, with a row for each direction of the field.", "The listed frequencies are harmonic, at Γ and transverse, with each degenerate set given once. Stability away from Γ wasn't calculated.", "The remaining notes are on the crystal's structure and ground state.", "r²SCAN+rVV10 puts Cu's and Ag's filled d levels too high, so such a compound's gap is typically 0.6 to 1.1 eV too narrow, and can close."], "structure": {"cell": {"a": 4.136, "b": 13.277, "c": 10.838}, "sites": [["Sr", "4c", 0, 0.2622, 0.25], ["La", "4a", 0, 0, 0], ["Cu", "4c", 0, 0.5279, 0.25], ["Se", "8f", 0, 0.3523, 0.5773], ["S", "4c", 0, 0.9292, 0.25]], "relaxed_in": "r²SCAN+rVV10", "starting_structure": "a calculated one from the Open Quantum Materials Database"}, "values": {"static_permittivity": 14.2, "electronic_permittivity": 6.6, "ionic_permittivity": 7.56, "refractive_index": 2.57, "principal_refractive_indices": [2.472, 2.613, 2.621], "birefringence": 0.149, "reflectance_below_the_gap": 0.193, "electronic_polarisability_Å3_per_formula_unit": 23.1, "static_permittivity_tensor": [[14.0, 0, 0], [0, 12.3, 0], [0, 0, 16.2]], "electronic_permittivity_tensor": [[6.87, 0, 0], [0, 6.11, 0], [0, 0, 6.83]], "born_charges_e": [{"site": "Sr", "mean": 2.76, "tensor": [[2.62, 0, 0], [0, 3.18, 0], [0, 0, 2.48]]}, {"site": "La", "mean": 3.88, "tensor": [[4.3, 0, 0], [0, 2.68, 0.56], [0, 0.62, 4.64]]}, {"site": "Cu", "mean": 0.43, "tensor": [[0.55, 0, 0], [0, 0.47, 0], [0, 0, 0.26]]}, {"site": "Se", "mean": -2.31, "tensor": [[-2.63, 0, 0], [0, -2.18, 0.28], [0, 0.53, -2.11]]}, {"site": "S", "mean": -2.45, "tensor": [[-2.22, 0, 0], [0, -1.98, 0], [0, 0, -3.16]]}], "infrared_active_frequencies_cm-1": [57, 70, 87, 93, 102, 105, 124, 130, 150, 153, 179, 180, 186, 189, 227, 251], "permittivity_that_each_adds": [0.27, 0.01, 0.5, 1.4, 0.0, 0.01, 0.78, 0.02, 1.74, 0.76, 0.04, 0.09, 0.61, 0.51, 0.17, 0.65], "other_optical_frequencies_cm-1": [63, 65, 66, 75, 85, 101, 111, 135, 142, 144, 155, 165, 178, 183, 183, 228, 290], "highest_polar_longitudinal_frequency_cm-1": 293}, "ground_state": {"method": "r²SCAN+rVV10", "program": "dft", "energy_above_hull_meV_per_atom": 30, "magnetic_order": "none"}, "notes_on_the_results": {"notes": ["Of the 7.56 that the ions add to the mean permittivity, 1.74 comes from the vibration at 150 cm⁻¹ (kinetic energy 59% Se and 32% La), 1.40 from that at 93 cm⁻¹ (32% Sr, 26% La, 24% Se and 17% Cu) and 0.78 from that at 124 cm⁻¹ (67% Sr, 18% Se and 14% La). The lowest vibration that adds 0.1 or more is at 57 cm⁻¹ (43% La, 28% Se and 22% Sr), and adds 0.27. The polar vibrations' mean frequency, weighted by what each adds and taken over inverse squares, is 120 cm⁻¹.", "The lowest optical vibration's kinetic energy is 43% La, 28% Se and 22% Sr, and the highest one's 98% S.", "The structure's symmetry forbids piezoelectricity."]}, "run_times": {"this_property": ["r²SCAN+rVV10 finite-difference Γ-point phonons with their ground state (12 atoms, 81 k-points): 81 s on 16 vCPUs (AMD EPYC).", "r²SCAN DFPT permittivity and Born charges with their ground state (12 atoms, 81 k-points, further k-points of its own for the field's response): 54 s on 16 vCPUs (AMD EPYC).", "Together these used 36 vCPU-minutes."]}}